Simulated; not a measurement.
{"material": "KNbO₃/BiGa₀.₂₅Sc₀.₇₅O₃ on SrTiO₃(001)", "family": "junctions of perovskite oxides", "design": {"substrate": "SrTiO3", "face": "001", "first": "KNbO3", "second": "BiGa0.25Sc0.75O3"}, "junction": "KNbO₃/BiGa₀.₂₅Sc₀.₇₅O₃ on SrTiO₃(001)", "structure": "perovskite", "substrate": "SrTiO₃", "face": "(001)", "method": {"program": "dft", "version": "0.2.0 for most permittivities and relaxations of superlattices", "settings": "PAW at 520 eV. Each layer is relaxed in r²SCAN as a strained bulk crystal. Its band edges are those of a dielectric-dependent hybrid, which is PBE0 with its share of exact exchange set once to the inverse of the layer's electronic permittivity in r²SCAN. r²SCAN adds the shifts from a finer k-mesh and from spin–orbit coupling. The potentials at the atoms of an r²SCAN superlattice line up the two layers, whose middles are held while the interfaces relax, and the barriers are the mean of its two interfaces'."}, "check_against_measurements": {"summary": "The barrier for holes was compared with five measured junctions (Schafranek et al., 2011; Treske et al., 2015; Baniecki et al., 2017; Kim et al., 2019; Hoffmann et al., 2026), which are too few for a verdict. Two of the five are photoemission values that their authors think 0.3 and 0.4 eV too small, and two more junctions were left out since laboratories disagree. Its mean error was 0.58 eV in a value, more than the measured values' mean size of 0.34 eV, and 0.43 eV in a change between two junctions, which beats predicting no change (0.73 eV) only through one of the five. Two barriers calculated as 1.1 eV were measured as 0.16 and 0.30 eV, and one calculated as −0.54 eV as 0.15 eV. HSE06, which hadn't been chosen beforehand, did better on the same five, with 0.37 eV in a value and 0.16 eV in a change. The barrier for electrons did worse than predicting no change, with a mean error of 1.2 eV on six junctions, whose values were derived from valence offsets and gaps, or from tunnelling fits that their authors call underestimates (Kim et al., 2017 and 2019; Cho et al., 2021). Alloys and the gaps are unchecked.", "properties": {"barrier for holes": {"bar": "missed, with too few cases, an error in a change of 0.43 eV, against a bar of 0.35 and 0.73 for predicting no change, and an error in a value of 0.58 eV, against a bar of 0.17", "least_change_taken_as_resolved": "0.75 eV"}}, "failed": {"barrier for electrons": "an error in a change of 0.83 eV, against a bar of 0.13 and 0.27 for predicting no change"}}, "warnings": "An alloy is one small ordered cell, the interfaces are undoped, and the atoms don't vibrate. Whether a layer could be grown, or would relax its strain, separate or take another structure, is untested. Each bulk layer keeps a centre of inversion, so a ferroelectric is calculated unpolarised. The superlattice's free planes can polarise. In five junctions with a titanate, barring their moves in the plane changed the r²SCAN line-up by up to 0.05 eV. Relaxed in the DFT code's r²SCAN, eleven alloys' lattice constants lay from 0.1% below to 0.8% above the interpolated ones, so an alloy's strains can be out by that much. Two B cations in equal amounts are in rock-salt order, whose gap may be far from a random alloy's. The layers share an AO plane at one interface and a BO₂ plane at the other, and the barriers are the mean of the two. Those planes leave no charge even where the cations' valences differ, so any electron gas is left out.", "definitions": "The barrier for electrons is the second layer's conduction edge less the first's, and that for holes is the first's valence edge less the second's. Of the four methods, the last is the result, and the only one that the check against measurements speaks of. The substrate only sets the lattice in the plane. Strain is positive under tension, against a lattice that in an alloy is interpolated linearly between calculated ones.", "barriers_from_the_first_layer_into_the_second_eV": {"r²SCAN": {"electrons": 2.101, "holes": -0.779}, "HSE06": {"electrons": 2.093, "holes": -1.021}, "dielectric-dependent hybrid": {"electrons": 2.027, "holes": -0.999}, "that hybrid with spin–orbit coupling": {"electrons": 1.492, "holes": -0.966}}, "calculated_alignment": "staggered (type II)", "layers": [{"material": "KNbO₃", "is_an_ordered_model_of_an_alloy": false, "strains_along_the_cell_vectors_in_the_plane_percent": [-2.26, -2.26], "principal_strains_in_the_plane_percent": [-2.26, -2.26], "strain_along_the_growth_percent": 0.91, "mean_bonds_A": {"Nb–O": 1.974}, "mean_B_O_B_angles_degrees": {"in the plane": 179.7, "across the plane": 179.9}, "electronic_permittivity_r2scan": 5.63, "share_of_exact_exchange": 0.178, "orbitals_of_the_edges_r2scan": {"valence": {"O 2p": 0.999}, "conduction": {"Nb 4d": 1.0}}, "gap_eV": {"r²SCAN": 2.002, "HSE06": 2.894, "dielectric-dependent hybrid": 3.028, "that hybrid with spin–orbit coupling": 2.983}, "structure_before_relaxing_A": {"symbols": ["O", "O", "O", "O", "O", "O", "O", "O", "O", "O", "O", "O", "Nb", "Nb", "Nb", "Nb", "K", "K", "K", "K"], "cell": [[5.524, 0.0, 0.0], [0.0, 5.524, 0.0], [0.0, 0.0, 8.102603]], "positions": [[1.2429, 1.5191, -0.202594], [4.0049, 1.2429, 0.202594], [1.5191, 4.2811, -0.202594], [4.2811, 4.0049, 0.202594], [0.276161, 0.0, 2.025651], [2.485839, 2.762, 2.025651], [1.2429, 1.5191, 4.253895], [4.0049, 1.2429, 3.848708], [1.5191, 4.2811, 4.253895], [4.2811, 4.0049, 3.848708], [-0.276161, 0.0, 6.076952], [3.038161, 2.762, 6.076952], [0.0, 0.0, 0.0], [2.762, 2.762, 0.0], [0.0, 0.0, 4.051302], [2.762, 2.762, 4.051302], [2.762, 0.0, 2.025651], [0.0, 2.762, 2.025651], [2.762, 0.0, 6.076952], [0.0, 2.762, 6.076952]]}, "structure_after_relaxing_A": {"symbols": ["O", "O", "O", "O", "O", "O", "O", "O", "O", "O", "O", "O", "Nb", "Nb", "Nb", "Nb", "K", "K", "K", "K"], "cell": [[5.524, 0.0, 0.0], [0.0, 5.524, 0.0], [0.0, 0.0, 8.064634]], "positions": [[1.378053, 1.383935, 8.0637], [4.140053, 1.378065, 0.000934], [1.383947, 4.145935, 8.0637], [4.145947, 4.140065, 0.000934], [0.001094, 0.00026, 2.016159], [2.760906, 2.76226, 2.016159], [1.378053, 1.383935, 4.033251], [4.140053, 1.378065, 4.031383], [1.383947, 4.145935, 4.033251], [4.145947, 4.140065, 4.031383], [5.522906, -0.00026, 6.048476], [2.763094, 2.76174, 6.048476], [0.0, -0.0, 0.0], [2.762, 2.762, 0.0], [0.0, -0.0, 4.032317], [2.762, 2.762, 4.032317], [2.762119, 2.6e-05, 2.016159], [-0.000119, 2.762026, 2.016159], [2.761881, -2.6e-05, 6.048476], [0.000119, 2.761974, 6.048476]]}}, {"material": "BiGa₀.₂₅Sc₀.₇₅O₃", "is_an_ordered_model_of_an_alloy": true, "strains_along_the_cell_vectors_in_the_plane_percent": [-2.13, -2.13], "principal_strains_in_the_plane_percent": [-2.13, -2.13], "strain_along_the_growth_percent": 2.04, "mean_bonds_A": {"Ga–O": 2.008, "Sc–O": 2.094}, "mean_B_O_B_angles_degrees": {"in the plane": 144.9, "across the plane": 147.7}, "electronic_permittivity_r2scan": 6.11, "share_of_exact_exchange": 0.164, "orbitals_of_the_edges_r2scan": {"valence": {"O 2p": 0.77, "Sc 3d": 0.017, "Bi 6s": 0.19, "Bi 6p": 0.013}, "conduction": {"O 2s": 0.139, "O 2p": 0.135, "Sc 4s": 0.009, "Sc 3d": 0.171, "Bi 6p": 0.54}}, "gap_eV": {"r²SCAN": 3.324, "HSE06": 3.966, "dielectric-dependent hybrid": 4.057, "that hybrid with spin–orbit coupling": 3.51}, "structure_before_relaxing_A": {"symbols": ["O", "O", "O", "O", "O", "O", "O", "O", "O", "O", "O", "O", "Ga", "Sc", "Sc", "Sc", "Bi", "Bi", "Bi", "Bi"], "cell": [[5.524, 0.0, 0.0], [0.0, 5.524, 0.0], [0.0, 0.0, 8.08559]], "positions": [[1.2429, 1.5191, -0.202135], [4.0049, 1.2429, 0.202135], [1.5191, 4.2811, -0.202135], [4.2811, 4.0049, 0.202135], [0.276206, 0.0, 2.021398], [2.485794, 2.762, 2.021398], [1.2429, 1.5191, 4.24493], [4.0049, 1.2429, 3.84066], [1.5191, 4.2811, 4.24493], [4.2811, 4.0049, 3.84066], [-0.276206, 0.0, 6.064193], [3.038206, 2.762, 6.064193], [0.0, 0.0, 0.0], [2.762, 2.762, 0.0], [0.0, 0.0, 4.042795], [2.762, 2.762, 4.042795], [2.762, 0.0, 2.021398], [0.0, 2.762, 2.021398], [2.762, 0.0, 6.064193], [0.0, 2.762, 6.064193]]}, "structure_after_relaxing_A": {"symbols": ["O", "O", "O", "O", "O", "O", "O", "O", "O", "O", "O", "O", "Ga", "Sc", "Sc", "Sc", "Bi", "Bi", "Bi", "Bi"], "cell": [[5.524, 0.0, 0.0], [0.0, 5.524, 0.0], [0.015083, -0.011882, 8.144444]], "positions": [[1.04146, 1.614356, 7.75788], [3.902614, 1.073637, 0.427309], [1.636469, 4.43848, 7.717134], [4.497622, 3.897762, 0.386564], [0.580744, 0.143884, 1.982026], [2.195424, 2.888079, 2.023633], [1.040549, 1.706657, 4.520689], [3.795024, 1.032477, 3.634312], [1.744059, 4.47964, 4.510131], [4.498533, 3.805461, 3.623754], [4.958338, -0.155766, 6.162417], [3.343659, 2.624039, 6.120811], [-0.0, -0.0, -0.0], [2.762, 2.762, -0.0], [0.007541, -0.005941, 4.072222], [2.769541, 2.756059, 4.072222], [2.830454, -0.197383, 2.014997], [-0.035428, 2.542892, 1.984485], [2.708628, 0.185501, 6.129446], [0.05051, 2.969226, 6.159959]]}}], "superlattice": {"thicknesses_A": {"BiGa₀.₂₅Sc₀.₇₅O₃": 22.4, "KNbO₃": 26.2}, "atoms_held": [1, 3, 6, 8, 11, 14, 17, 20, 23, 26, 29, 31, 34, 36, 39, 42, 45, 48, 51, 53, 56, 59, 63, 66, 70, 73, 76, 79, 82, 85, 89, 92, 95, 98, 102, 105, 108, 111, 115, 118], "structure_before_relaxing_A": {"symbols": ["O", "O", "O", "O", "O", "O", "O", "O", "O", "O", "O", "O", "O", "O", "O", "O", "O", "O", "O", "O", "O", "O", "O", "O", "O", "O", "O", "O", "O", "O", "O", "O", "O", "Ga", "Ga", "Ga", "Sc", "Sc", "Sc", "Sc", "Sc", "Sc", "Sc", "Sc", "Bi", "Bi", "Bi", "Bi", "Bi", "Bi", "Bi", "Bi", "Bi", "Bi", "Bi", "O", "O", "O", "O", "O", "O", "O", "O", "O", "O", "O", "O", "O", "O", "O", "O", "O", "O", "O", "O", "O", "O", "O", "O", "O", "O", "O", "O", "O", "O", "O", "O", "O", "O", "O", "O", "O", "O", "O", "Nb", "Nb", "Nb", "Nb", "Nb", "Nb", "Nb", "Nb", "Nb", "Nb", "Nb", "Nb", "Nb", "K", "K", "K", "K", "K", "K", "K", "K", "K", "K", "K", "K", "K"], "cell": [[5.524, 0.0, 0.0], [0.0, 5.524, 0.0], [0.041478, -0.032676, 48.607282]], "positions": [[1.067856, 1.593563, 48.220718], [1.04146, 1.614356, 7.75788], [1.056543, 1.602474, 15.902324], [3.917697, 1.061755, 8.571753], [3.93278, 1.049873, 16.716197], [1.662865, 4.417687, 48.179972], [1.636469, 4.43848, 7.717134], [1.651552, 4.426598, 15.861578], [4.512705, 3.88588, 8.531008], [4.527788, 3.873998, 16.675452], [0.580744, 0.143884, 1.982026], [0.595827, 0.132002, 10.12647], [0.61091, 0.12012, 18.270914], [2.195424, 2.888079, 2.023633], [2.210507, 2.876197, 10.168077], [2.22559, 2.864315, 18.312521], [1.040549, 1.706657, 4.520689], [1.055632, 1.694775, 12.665133], [1.070715, 1.682893, 20.809577], [3.795024, 1.032477, 3.634312], [3.810107, 1.020595, 11.778756], [3.82519, 1.008713, 19.9232], [1.744059, 4.47964, 4.510131], [1.759142, 4.467758, 12.654575], [1.774225, 4.455876, 20.799019], [4.498533, 3.805461, 3.623754], [4.513616, 3.793579, 11.768198], [4.528699, 3.781697, 19.912642], [4.958338, 5.368234, 6.162417], [4.973421, 5.356352, 14.306861], [3.343659, 2.624039, 6.120811], [3.358742, 2.612157, 14.265255], [3.373825, 2.600275, 22.409699], [0.0, 0.0, 0.0], [0.015083, 5.512118, 8.144444], [0.030166, 5.500236, 16.288888], [2.777083, 2.750118, 8.144444], [2.792166, 2.738236, 16.288888], [0.007541, 5.518059, 4.072222], [0.022624, 5.506177, 12.216666], [0.037707, 5.494295, 20.36111], [2.769541, 2.756059, 4.072222], [2.784624, 2.744177, 12.216666], [2.799707, 2.732295, 20.36111], [2.830454, 5.326617, 2.014997], [2.845537, 5.314735, 10.159441], [2.86062, 5.302853, 18.303885], [5.488572, 2.542892, 1.984485], [5.503655, 2.53101, 10.128929], [5.518738, 2.519128, 18.273373], [2.708628, 0.185501, 6.129446], [2.723711, 0.173619, 14.27389], [0.05051, 2.969226, 6.159959], [0.065593, 2.957344, 14.304403], [0.080676, 2.945462, 22.448847], [1.419531, 1.35126, 24.412445], [1.419531, 1.35126, 32.477079], [1.419531, 1.35126, 40.541713], [4.181531, 1.345389, 24.414313], [4.181531, 1.34539, 32.478947], [4.181531, 1.34539, 40.543581], [4.140053, 1.378065, 0.000934], [1.425425, 4.11326, 24.412445], [1.425425, 4.113259, 32.477079], [1.425425, 4.113259, 40.541713], [4.187425, 4.10739, 24.414313], [4.187425, 4.10739, 32.478947], [4.187425, 4.10739, 40.543581], [4.145947, 4.140065, 0.000934], [0.042572, 5.491584, 26.429538], [0.042572, 5.491585, 34.494172], [0.042572, 5.491585, 42.558806], [2.802384, 2.729584, 26.429538], [2.802384, 2.729584, 34.494172], [2.802384, 2.729584, 42.558806], [1.419531, 1.35126, 28.44663], [1.419531, 1.35126, 36.511264], [1.419531, 1.35126, 44.575898], [4.181531, 1.34539, 28.444762], [4.181531, 1.345389, 36.509396], [4.181531, 1.34539, 44.57403], [1.425425, 4.11326, 28.44663], [1.425425, 4.11326, 36.511264], [1.425425, 4.11326, 44.575898], [4.187425, 4.10739, 28.444762], [4.187425, 4.10739, 36.509396], [4.187425, 4.10739, 44.57403], [0.040384, 5.491064, 22.397221], [0.040384, 5.491064, 30.461855], [0.040384, 5.491065, 38.526489], [0.040384, 5.491064, 46.591123], [2.804572, 2.729064, 30.461855], [2.804572, 2.729064, 38.526489], [2.804572, 2.729065, 46.591123], [0.041478, 5.491324, 24.413379], [0.041478, 5.491324, 32.478013], [0.041478, 5.491325, 40.542647], [2.803478, 2.729324, 24.413379], [2.803478, 2.729324, 32.478013], [2.803478, 2.729324, 40.542647], [2.762, 2.762, -0.0], [0.041478, 5.491324, 28.445696], [0.041478, 5.491325, 36.51033], [0.041478, 5.491325, 44.574964], [2.803478, 2.729324, 28.445696], [2.803478, 2.729324, 36.51033], [2.803478, 2.729324, 44.574964], [2.803597, 5.49135, 26.429538], [2.803597, 5.491351, 34.494172], [2.803597, 5.49135, 42.558806], [0.041359, 2.729351, 26.429538], [0.041359, 2.729351, 34.494172], [0.041359, 2.729351, 42.558806], [2.803359, 5.491298, 22.397221], [2.803359, 5.491298, 30.461855], [2.803359, 5.491299, 38.526489], [2.803359, 5.491299, 46.591123], [0.041597, 2.729299, 30.461855], [0.041597, 2.729298, 38.526489], [0.041597, 2.729299, 46.591123]]}, "structure_after_relaxing_A": {"symbols": ["O", "O", "O", "O", "O", "O", "O", "O", "O", "O", "O", "O", "O", "O", "O", "O", "O", "O", "O", "O", "O", "O", "O", "O", "O", "O", "O", "O", "O", "O", "O", "O", "O", "Ga", "Ga", "Ga", "Sc", "Sc", "Sc", "Sc", "Sc", "Sc", "Sc", "Sc", "Bi", "Bi", "Bi", "Bi", "Bi", "Bi", "Bi", "Bi", "Bi", "Bi", "Bi", "O", "O", "O", "O", "O", "O", "O", "O", "O", "O", "O", "O", "O", "O", "O", "O", "O", "O", "O", "O", "O", "O", "O", "O", "O", "O", "O", "O", "O", "O", "O", "O", "O", "O", "O", "O", "O", "O", "O", "Nb", "Nb", "Nb", "Nb", "Nb", "Nb", "Nb", "Nb", "Nb", "Nb", "Nb", "Nb", "Nb", "K", "K", "K", "K", "K", "K", "K", "K", "K", "K", "K", "K", "K"], "cell": [[5.524, 0.0, 0.0], [0.0, 5.524, 0.0], [0.041478, -0.032676, 48.607282]], "positions": [[1.304914, 1.482256, 48.55247], [1.04146, 1.614356, 7.75788], [1.032658, 1.635266, 15.94887], [3.917697, 1.061755, 8.571753], [3.996502, 1.100184, 16.703438], [1.619716, 4.275342, 48.564626], [1.636469, 4.43848, 7.717134], [1.64493, 4.438888, 15.83589], [4.512705, 3.88588, 8.531008], [4.553062, 3.858823, 16.590369], [0.495614, 0.136253, 2.05979], [0.595827, 0.132002, 10.12647], [0.549169, 0.185694, 18.217679], [2.308981, 2.914342, 2.063064], [2.210507, 2.876197, 10.168077], [2.26744, 2.751687, 18.261431], [1.052882, 1.711974, 4.533545], [1.055632, 1.694775, 12.665133], [0.947896, 1.754779, 20.694698], [3.826531, 1.043653, 3.64651], [3.810107, 1.020595, 11.778756], [3.832741, 1.025736, 19.869321], [1.806606, 4.52343, 4.428115], [1.759142, 4.467758, 12.654575], [1.773593, 4.4888, 20.308878], [4.537693, 3.771066, 3.690168], [4.513616, 3.793579, 11.768198], [4.510136, 3.743973, 20.346315], [4.963537, 5.376857, 6.180727], [4.973421, 5.356352, 14.306861], [3.346927, 2.619562, 6.137536], [3.358742, 2.612157, 14.265255], [3.095669, 2.700832, 22.483462], [0.029281, -0.038027, 0.059819], [0.015083, 5.512118, 8.144444], [-0.003398, 5.488552, 16.235224], [2.777083, 2.750118, 8.144444], [2.822049, 2.751618, 16.276809], [-0.012814, 5.516194, 4.105677], [0.022624, 5.506177, 12.216666], [0.051859, 5.511104, 20.32632], [2.794877, 2.74046, 4.095183], [2.784624, 2.744177, 12.216666], [2.687814, 2.690082, 20.324394], [2.728351, 5.269046, 2.03559], [2.845537, 5.314735, 10.159441], [2.736375, 5.287791, 18.39477], [5.46706, 2.529826, 2.013345], [5.503655, 2.53101, 10.128929], [5.518242, 2.412476, 18.144041], [2.709369, 0.186452, 6.128823], [2.723711, 0.173619, 14.27389], [0.044997, 2.958322, 6.168244], [0.065593, 2.957344, 14.304403], [-0.177347, 2.965731, 22.17805], [1.430394, 1.330172, 24.371681], [1.419531, 1.35126, 32.477079], [1.433714, 1.357898, 40.547732], [4.166254, 1.26933, 24.51469], [4.181531, 1.34539, 32.478947], [4.178729, 1.359603, 40.563741], [4.041703, 1.262333, 0.389799], [1.473208, 4.098225, 24.41356], [1.425425, 4.113259, 32.477079], [1.433669, 4.104356, 40.548454], [4.26833, 4.013188, 24.564288], [4.187425, 4.10739, 32.478947], [4.178473, 4.103002, 40.564218], [4.330698, 3.985981, 0.402788], [0.104737, 5.475513, 26.474756], [0.042572, 5.491585, 34.494172], [0.065326, 5.495061, 42.544678], [2.780953, 2.688319, 26.468335], [2.802384, 2.729584, 34.494172], [2.780195, 2.731747, 42.596308], [1.43374, 1.336457, 28.493842], [1.419531, 1.35126, 36.511264], [1.432843, 1.3487, 44.661208], [4.199016, 1.339491, 28.462849], [4.181531, 1.345389, 36.509396], [4.189322, 1.351239, 44.576924], [1.434476, 4.095625, 28.4859], [1.425425, 4.11326, 36.511264], [1.422712, 4.104412, 44.657396], [4.189503, 4.101741, 28.451747], [4.187425, 4.10739, 36.509396], [4.186973, 4.115237, 44.573045], [-0.066336, 5.291266, 22.49096], [0.040165, 5.480372, 30.474939], [0.040384, 5.491065, 38.526489], [-0.052082, 5.486205, 46.644779], [2.818597, 2.722892, 30.474733], [2.804572, 2.729064, 38.526489], [2.941453, 2.727428, 46.66063], [0.020454, 5.544301, 24.46229], [0.041478, 5.491324, 32.478013], [0.042687, 5.493551, 40.635651], [2.792724, 2.776294, 24.480449], [2.803478, 2.729324, 32.478013], [2.801838, 2.731395, 40.467552], [2.701665, 2.734851, -0.078297], [0.055423, 5.47368, 28.469858], [0.041478, 5.491325, 36.51033], [0.04238, 5.509021, 44.767598], [2.812728, 2.710245, 28.482881], [2.803478, 2.729324, 36.51033], [2.816987, 2.747046, 44.479951], [2.814933, 5.480305, 26.478847], [2.803597, 5.491351, 34.494172], [2.80675, 5.498388, 42.578491], [0.05142, 2.720557, 26.484044], [0.041359, 2.729351, 34.494172], [0.044656, 2.73455, 42.578748], [2.75811, 5.550923, 22.388435], [2.809881, 5.483007, 30.479525], [2.803359, 5.491299, 38.526489], [2.806293, 5.511472, 46.62918], [0.047004, 2.7214, 30.479453], [0.041597, 2.729298, 38.526489], [0.049618, 2.757179, 46.640234]]}}, "run_times": ["r²SCAN relaxation of a strained layer in the DFT code, 4 runs (20 atoms): 18 to 71 s each on 16 vCPUs (AMD EPYC).", "r²SCAN bands and permittivity of a strained layer in the DFT code, 2 runs (20 atoms): 104 to 126 s each on 16 vCPUs (AMD EPYC, Intel Xeon).", "r²SCAN, HSE06, dielectric-dependent hybrid and spin–orbit levels of a strained layer in the DFT code, 2 runs (20 atoms): 104 to 504 s each on 16 vCPUs (AMD EPYC, Intel Xeon).", "r²SCAN relaxation of the superlattice (120 atoms): 536 s on 16 vCPUs (AMD EPYC)."]}